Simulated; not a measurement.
{"formula": "LaCoRhGa2", "space_group": "P2_1/m", "property": "relaxed structure and formation energy", "method": {"name": "r²SCAN", "program": "dft", "known_error": "On magnetic metals in our tests, it missed measured formation enthalpies by 0.08 eV per atom and volumes by 2% on average. Its competing phases and elements may have used any of our builds. Put on one zero, their energies agreed within 0.13 meV per atom in nine of ten, but about one magnetic run in fifty ended in another state."}, "notes": ["A learned potential took the relaxation's first steps, and DFT finished it. No distortion of lower symmetry was looked for, except any that an order of spins or orbitals brings, so the crystal may be unstable against one.", "The hull is built from a list of measured and predicted phases of these elements, in the same method. Most of those were relaxed by a learned potential and then loosely by DFT, which in a few left the potential's cell as it was.", "In our tests the cohesive energies of 22 transition metals missed by 0.4 eV per atom on average, and a compound carries its elements' errors in proportion.", "The states at the Fermi level are averaged over about 0.1 eV.", "A label such as Ga1 counts that element's sites, in the structure's order.", "Our list of phases has no other structure of this formula, so none was compared.", "r²SCAN puts the magnetic metals Cr, Fe and Co too low in energy beside many of their compounds, so one that has been made can seem unstable, most of all where that element is among its competing phases. In our tests, the formation energies of CoSb, Co₂P, Zr₂Co, HfCo₂, FeGe, FeSi and Cr₃Si lay about 0.1 to 0.2 eV per atom above measured ones, but those of Pt's alloys with Cr or Fe (CrPt₃, FePt, FePt₃ and Fe₃Pt) lay about as far below.", "r²SCAN can give a metal moments that are too large, or that the real one lacks, and can choose the wrong order."], "structure": {"cell": {"a": 4.426, "b": 4.315, "c": 9.445, "beta": 90.32}, "sites": [["La", "2e", 0.2335, 0.25, 0.2586], ["Co", "2e", 0.1813, 0.25, 0.8959], ["Rh", "2e", 0.7472, 0.25, 0.5013], ["Ga", "2e", 0.2495, 0.25, 0.636], ["Ga", "2e", 0.6974, 0.25, 0.9979]], "relaxed_in": "r²SCAN", "before_relaxation": {"source": "a calculated one from the Open Quantum Materials Database", "space_group": "P4/nmm", "origin_choice": 2, "cell": {"a": 4.298, "c": 9.861}, "sites": [["La", "2c", 0.25, 0.25, 0.245], ["Co", "2c", 0.25, 0.25, 0.6212], ["Rh", "2a", 0.75, 0.25, 0], ["Ga", "2b", 0.75, 0.25, 0.5], ["Ga", "2c", 0.25, 0.25, 0.8675]]}}, "values": {"formation_energy_eV_per_atom": -0.582, "energy_above_hull_meV_per_atom": 113, "cohesive_energy_eV_per_atom": 4.54, "band_gap_eV": 0.0, "states_at_fermi_level_per_eV_per_atom": 0.58, "unenhanced_sommerfeld_coefficient_mJ_per_K2_per_mol_of_atoms": 1.36, "density_g_per_cm3": 8.11, "volume_Å3_per_atom": 18.03, "magnetic_order": "antiferromagnetic", "kind_of_order_is_decided_in_this_method": true, "net_moment_μB_per_formula_unit": 0.0, "dimensions_of_bonding": 3, "is_polar": false, "nearest_neighbours_Å": {"Co–Ga": 2.35, "Rh–Ga": 2.52, "La–Rh": 3.13}, "neighbours": {"La": "4 Rh (2 at 3.13, 1 at 3.15 and 1 at 3.22 Å), 3 Co (2 at 3.18 and 1 at 3.43 Å) and 8 Ga at 3.20 to 3.41 Å", "Co": "5 Ga (1 at 2.35, 2 at 2.44 and 2 at 2.47 Å), 3 La (2 at 3.18 and 1 at 3.43 Å) and 2 Co at 3.34 Å", "Rh": "4 Ga (2 at 2.52, 1 at 2.55 and 1 at 2.56 Å), 4 Rh (2 at 3.07 and 2 at 3.11 Å) and 4 La (2 at 3.13, 1 at 3.15 and 1 at 3.22 Å) [distorted cuboctahedron]", "Ga1": "1 Co at 2.47 Å, 4 Rh (2 at 2.52, 1 at 2.55 and 1 at 2.56 Å) and 4 La (2 at 3.20 and 2 at 3.29 Å)", "Ga2": "4 Co (1 at 2.35, 2 at 2.44 and 1 at 2.47 Å), 2 Ga at 2.78 Å and 4 La (1 at 3.22, 2 at 3.26 and 1 at 3.41 Å)"}, "lowest_mixture_of_other_formulas": [{"formula": "LaRh2Ga2", "space_group": "I4/mmm", "share_of_atoms": 0.5, "formation_energy_eV_per_atom": -0.9, "structure_is_from": "OQMD"}, {"formula": "LaGa2", "space_group": "P6/mmm", "share_of_atoms": 0.3, "formation_energy_eV_per_atom": -0.819, "structure_is_from": "the Materials Project"}, {"formula": "Co", "share_of_atoms": 0.2}], "energy_above_that_mixture_meV_per_atom": 113}, "notes_on_the_results": {"notes": ["The crystal's relaxation began in space group P4/nmm with 10 atoms in the primitive cell, and didn't keep that symmetry.", "The formation energy is relative to double hcp La, ferromagnetic fcc Co (lower in r²SCAN than its usual form), fcc Rh and α-Ga."]}, "run_times": {"relaxation_and_ground_state": ["The learned potential PET-OMat, first guess at the structure, which DFT may not use (10 atoms): 8 s on 4 vCPUs (AMD EPYC).", "r²SCAN single point, 6 runs (10 atoms): from 11 s (192 k-points, light settings) to 46 s (486 k-points, spin-polarised) on 4 vCPUs (AMD EPYC), summing to 2.4 min.", "r²SCAN single point, 12 runs (spin-polarised): from 13 s (20 atoms, 98 k-points, light settings) to 80 s (20 atoms, 256 k-points) on 16 vCPUs (AMD EPYC), summing to 7.1 min.", "r²SCAN relaxation, 5 runs (spin-polarised): from 14 s (10 atoms, 216 k-points, 4 steps) to 83 s (20 atoms, 108 k-points, 12 steps) on 16 vCPUs (AMD EPYC), summing to 4.3 min.", "r²SCAN single point with band energies (10 atoms, 486 k-points, bands at 342 k-points, spin-polarised): 95 s on 16 vCPUs (AMD EPYC).", "Together these used 3.6 vCPU-hours."]}}